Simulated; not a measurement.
{"formula": "AuO", "space_group": "C2/c", "property": "electronic permittivity and Born charges", "method": {"name": "HSE06 perturbation theory, with the ions held, on the structure from r²SCAN", "program": "dft", "known_error": "In our tests of HSE06 on 19 crystals without moments, the electronic permittivity was typically 2% from the measured one, and at worst 35% too low."}, "notes": ["HSE06, or a U, can also open a gap in a crystal that is really a metal, and an insulator's response then doesn't apply to it.", "The structure's stability wasn't tested in HSE06.", "The remaining notes are on the crystal's structure and ground state.", "The ground state's two gaps alone don't show whether spin–orbit coupling has inverted the bands."], "caution": "Some of these results are doubtful; see the notes after them.", "structure": {"cell": {"a": 13.022, "b": 3.833, "c": 5.607, "beta": 113.69}, "sites": [["Au", "4a", 0, 0, 0], ["Au", "4c", 0.25, 0.25, 0], ["O", "8f", 0.1661, 0.0949, 0.627]], "relaxed_in": "r²SCAN", "starting_structure": "a calculated one from the Open Quantum Materials Database"}, "values": {"electronic_permittivity": null, "refractive_index": null, "principal_refractive_indices": null, "birefringence": null, "reflectance_below_the_gap": null, "electronic_polarisability_Å3_per_formula_unit": null, "electronic_permittivity_tensor": null, "born_charges_e": null}, "ground_state": {"method": "r²SCAN", "program": "dft", "energy_above_hull_meV_per_atom": 4, "magnetic_order": "none"}, "notes_on_the_results": {"notes": ["The numbers that follow are only as calculated, and are too unsure to count as results. The response to a field didn't converge with the k-points of our usual mesh, and no finer one was run.", "Electronic permittivity ε∞, with the ions held: 5.37 along b, and from 9.28 to 15.72 in the plane of a and c, with a mean of 10.12. Well below the gap and above the vibrations, the mean gives a refractive index of 3.182, and the birefringence is 1.647.", "Born charges in e, as means over directions: Au1 +0.80 (principal values −0.01, +0.60 and +1.81), Au2 +2.38 (principal values −0.34, +2.96 and +4.51), O −1.59 (principal values −3.15, −1.10 and −0.51).", "The crystal has no gap in r²SCAN, and a separate run found one of 0.11 eV in HSE06. Band gap in HSE06, with spin–orbit coupling: 0.09 eV, against 0.11 eV without it. With it the least direct gap is 0.54 eV.", "Where the gap without exact exchange is narrow or closed, as it is here, HSE06's electronic permittivity can be far off.", "The remaining notes are on the crystal's structure and ground state.", "The ground state's bands, in r²SCAN, touch or overlap only slightly, and that functional can close a real gap."]}, "run_times": {"this_property": ["HSE06 single point (8 atoms, 64 k-points): 13 s on 16 vCPUs (Intel Xeon).", "HSE06 DFPT permittivity and Born charges with their ground state (8 atoms, 64 k-points): 24 min on 16 vCPUs (Intel Xeon).", "Together these used 6.5 vCPU-hours."]}}